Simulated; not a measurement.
{"formula": "ZnSnAs2", "space_group": "I-42d", "property": "phonon spectrum", "method": {"name": "harmonic phonons by finite displacements in r²SCAN+rVV10", "program": "The DFT code for the forces and phonopy 4.13 for the interpolation, with our own scripts for the force constants and sums", "known_error": "In our tests of r²SCAN on insulators without moments, the highest optical frequency at Γ, without any longitudinal shift, was typically 1.3% from the measured one (91 crystals) and the entropy at 298 K 1.2% (62), with nine in ten within about 6 and 4%, but one soft polar mode was 30% too low."}, "notes": ["The force constants are from frozen waves at 4 distinct wavevectors, on a superlattice that is at least 11 Å across.", "The LO–TO splitting is from Born charges and ε∞ found by perturbation theory with r²SCAN.", "The optical frequencies at Γ are without the shift of the longitudinal modes.", "The sums over the modes are given whether or not the crystal survives to each temperature, and leave out anharmonicity and thermal expansion.", "An instability between the calculated wavevectors could be missed, as could a weak one to a uniform strain.", "The Debye temperature is that of a Debye spectrum with the same mean frequency, and can lie far from the usual one, which rests on the sound waves.", "The dispersion's lines are in the reciprocal axes of the conventional cell, and run from Γ up to the wave that doubles the primitive cell. A point with * is interpolated, which is least sure for the lowest branches, and can make a real mode imaginary. At ζ = 0 the longitudinal modes have their shift for that direction.", "Wavevectors q are in the reciprocal axes of the conventional cell.", "The values leave out spin–orbit coupling.", "The remaining notes are on the crystal's structure and ground state.", "With spin–orbit coupling a gap in r²SCAN+rVV10 is usually too narrow, so it needn't be nearer the real one than the gap without."], "caution": "The crystal's structure or ground state is in some doubt; see the notes after the results.", "values": {"has_imaginary_modes": false, "highest_frequency_cm-1": 253, "optical_frequencies_at_gamma_cm-1": [64, 64, 81, 86, 91, 91, 167, 167, 186, 187, 193, 205, 226, 226, 227, 227, 231, 232, 232, 238, 242], "highest_longitudinal_frequency_at_gamma_cm-1": 253, "frequencies_at_zone_boundary_cm-1": {"q = (1/2, 1/2, 0)": [49, 49, 50, 50, 61, 61, 86, 86, 138, 138, 173, 173, 208, 208, 214, 214, 226, 226, 230, 230, 230, 230, 242, 242], "q = (0, 0, 1)": [55, 55, 58, 58, 64, 64, 66, 66, 115, 115, 188, 188, 205, 205, 224, 224, 227, 227, 228, 228, 230, 230, 242, 242], "q = (1/2, 0, 1/2)": [56, 63, 68, 72, 72, 73, 91, 94, 113, 127, 154, 161, 196, 197, 218, 222, 225, 226, 228, 228, 236, 240, 242, 242]}, "dispersion_cm-1": {"(ζ, 0, 0)": {"ζ = 0": [0, 0, 0, 64, 64, 81, 86, 91, 91, 167, 168, 186, 187, 193, 205, 226, 226, 227, 227, 231, 232, 238, 242, 248], "ζ = 1/4*": [33, 41, 54, 69, 72, 74, 80, 91, 93, 158, 159, 183, 195, 195, 195, 226, 226, 227, 229, 231, 234, 239, 243, 245], "ζ = 1/2*": [57, 62, 64, 64, 75, 85, 85, 93, 110, 138, 141, 171, 187, 209, 209, 224, 225, 227, 229, 229, 237, 237, 241, 242], "ζ = 3/4*": [61, 62, 62, 67, 69, 70, 71, 78, 119, 120, 161, 181, 195, 215, 222, 224, 224, 226, 230, 231, 234, 234, 237, 238], "ζ = 1": [55, 55, 58, 58, 64, 64, 66, 66, 115, 115, 188, 188, 205, 205, 224, 224, 227, 227, 228, 228, 230, 230, 242, 242]}, "(ζ, ζ, 0)": {"ζ = 0": [0, 0, 0, 64, 64, 81, 86, 91, 91, 167, 168, 186, 187, 193, 205, 226, 226, 227, 227, 231, 232, 238, 242, 248], "ζ = 1/8*": [20, 27, 43, 64, 72, 76, 80, 91, 92, 163, 164, 187, 191, 191, 199, 226, 226, 227, 230, 231, 232, 238, 241, 247], "ζ = 1/4*": [37, 53, 63, 66, 68, 77, 82, 88, 90, 161, 163, 175, 192, 199, 200, 225, 226, 227, 229, 231, 236, 236, 240, 244], "ζ = 3/8*": [49, 53, 56, 63, 64, 66, 74, 91, 114, 158, 169, 170, 196, 207, 208, 223, 226, 227, 229, 230, 230, 233, 242, 242], "ζ = 1/2": [49, 49, 50, 50, 61, 61, 86, 86, 138, 138, 173, 173, 208, 208, 214, 214, 226, 226, 230, 230, 230, 230, 242, 242]}, "(0, 0, ζ)": {"ζ = 0": [0, 0, 0, 64, 64, 81, 86, 91, 91, 167, 167, 186, 187, 193, 205, 226, 226, 227, 227, 232, 232, 237, 238, 253], "ζ = 1/4*": [16, 16, 30, 64, 64, 79, 83, 87, 87, 171, 171, 180, 189, 189, 215, 225, 225, 227, 227, 232, 232, 236, 236, 252], "ζ = 1/2*": [32, 32, 59, 64, 64, 75, 75, 77, 77, 161, 179, 179, 194, 196, 224, 224, 226, 228, 228, 231, 231, 233, 234, 250], "ζ = 3/4*": [47, 47, 61, 61, 68, 69, 69, 69, 89, 139, 185, 185, 201, 203, 224, 224, 228, 228, 229, 230, 231, 231, 235, 247], "ζ = 1": [55, 55, 58, 58, 64, 64, 66, 66, 115, 115, 188, 188, 205, 205, 224, 224, 227, 227, 228, 228, 230, 230, 242, 242]}}, "density_of_states": {"bin_width_cm-1": 20, "percent_of_modes": [0, 1, 8, 18, 7, 1, 2, 5, 6, 5, 8, 32, 5]}, "mean_frequency_cm-1": 159, "mean_frequency_by_element_cm-1": {"Zn": 149, "Sn": 137, "As": 175}, "debye_temperature_of_the_mean_frequency_K": 305, "widest_gap_cm-1": 0, "zero_point_energy_meV_per_atom": 29.6, "vibrational_free_energy_meV_per_atom": {"50 K": 29, "100 K": 24, "200 K": 3, "298 K": -29, "600 K": -171, "1000 K": -418}, "vibrational_entropy_J_per_K_mol_atoms": {"50 K": 4.9, "100 K": 13.2, "200 K": 26.7, "298 K": 35.8, "600 K": 52.7, "1000 K": 65.4}, "isochoric_heat_capacity_J_per_K_mol_atoms": {"50 K": 8.2, "100 K": 16.2, "200 K": 22.0, "298 K": 23.5, "600 K": 24.6, "1000 K": 24.8}, "isochoric_specific_heat_at_298_K_J_per_g_K": 0.282, "mean_on_site_force_constant_N_per_m": {"Zn": 103, "Sn": 170, "As": 158}, "rms_displacement_along_one_axis_at_298_K_Å": {"Zn": 0.113, "Sn": 0.098, "As": 0.097}, "rms_displacement_along_one_axis_at_0_K_Å": {"Zn": 0.048, "Sn": 0.038, "As": 0.042}, "rms_displacement_by_axis_at_298_K_Å": {"Zn": {"c": 0.112, "perpendicular to c": 0.113}, "Sn": {"c": 0.097, "perpendicular to c": 0.098}, "As": {"c": 0.097, "perpendicular to c": 0.097}}}, "measured": ["Measured: Debye temperature 271 K (from data near 4 K, thermal conductivity).", "Measured: Debye temperature 266.4 K (calorimetric, extrapolated to 0 K, heat capacity).", "Measured: Debye temperature 270 K (from elastic constants).", "Measured: heat capacity 96.4 J/(mol K).", "Measured: standard entropy 163.7 J/(mol K).", "Measured: standard entropy 163.7 J/(mol K), or 40.92 J/(K·mol of atoms)."], "structure": {"cell": {"a": 5.838, "c": 11.718}, "sites": [["Zn", "4a", 0, 0, 0], ["Sn", "4b", 0, 0, 0.5], ["As", "8d", 0.2261, 0.25, 0.125]], "relaxed_in": "r²SCAN+rVV10", "starting_structure": "a measured one from the Crystallography Open Database"}, "ground_state": {"method": "r²SCAN+rVV10", "program": "dft", "energy_above_hull_meV_per_atom": 0, "magnetic_order": "none"}, "notes_on_the_results": {"notes": ["The zone's boundary is listed only where a wave doubles the cell. The softest mode there has 42% of its kinetic energy on As, 40% on Sn and 18% on Zn.", "The spectrum has no gap wider than 6 cm⁻¹.", "The remaining notes are on the crystal's structure and ground state.", "In r²SCAN+rVV10, a gap as narrow as this crystal's is often half the real one, or less."]}, "run_times": {"this_property": ["r²SCAN+rVV10 single point (8 atoms, 256 k-points): 15 s on 4 vCPUs (AMD EPYC).", "r²SCAN+rVV10 single point, 31 runs: from 14 s (8 atoms, 256 k-points) to 42 s (16 atoms, 128 k-points) on 16 vCPUs (AMD EPYC), summing to 13 min.", "r²SCAN DFPT permittivity and Born charges with their ground state (8 atoms, 200 k-points, further k-points of its own for the field's response): 57 s on 16 vCPUs (AMD EPYC).", "phonopy, phonon spectrum and thermal properties from given force constants (8 atoms): 2 s on 4 vCPUs (AMD EPYC).", "phonopy, phonon density of states from given force constants (8 atoms): 1 s on 4 vCPUs (AMD EPYC).", "phonopy, phonon dispersion from given force constants (8 atoms): 1 s on 4 vCPUs (AMD EPYC).", "Together these used 3.8 vCPU-hours."]}}